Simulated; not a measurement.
{"formula": "C4H7NO4", "space_group": "C2/c", "property": "relaxed structure and formation energy", "method": {"name": "r²SCAN+rVV10", "program": "dft", "known_error": "On molecular and organic crystals with hydrogen in our tests, none with a Hubbard U, it put 14 formation energies 0.1 eV per atom below their measured enthalpies, and made volumes 5% too small, on average. Its competing phases and elements may have used any of our builds. Put on one zero, their energies agreed within 0.13 meV per atom in nine of ten, but about one magnetic run in fifty ended in another state."}, "notes": ["The hull is built from a list of measured and predicted phases of these elements, in the same method. Most of those were relaxed by a learned potential and then loosely by DFT, which in a few left the potential's cell as it was.", "The formation energy leaves out zero-point energy, which matters with so much hydrogen, and in our tests those of compounds rich in N–H bonds lay 0.06 to 0.19 eV per atom below their measured enthalpies.", "The cohesive energy is relative to free atoms, and not to free molecules.", "An organic compound can lie far above the hull and still keep, since its bonds change only over high barriers.", "The groups are judged by their atoms' distances, and leave out bonds to metals.", "A label such as C1 counts that element's sites, in the structure's order.", "The formation energy is relative to graphite, H₂ molecules, O₂ molecules and N₂ molecules.", "Another structure of this formula may hold other molecules, as an isomer does, and then isn't a form of the same compound.", "In a crystal of molecules, the gap in r²SCAN+rVV10 was typically 35 to 45% narrower than by G₀W₀ in our tests."], "structure": {"cell": {"a": 17.566, "b": 7.167, "c": 9.031, "beta": 116.58}, "sites": [["C", "8f", 0.0061, 0.2518, 0.4922], ["C", "8f", 0.0975, 0.249, 0.5216], ["C", "8f", 0.1537, 0.1327, 0.6718], ["C", "8f", 0.2447, 0.1171, 0.6923], ["H", "8f", 0.0995, 0.1907, 0.4118], ["H", "8f", 0.0932, 0.207, 0.8164], ["H", "8f", 0.1068, 0.3387, 0.154], ["H", "8f", 0.1211, 0.3919, 0.5306], ["H", "8f", 0.1283, -0.0089, 0.654], ["H", "8f", 0.1804, 0.3372, 0.8567], ["H", "8f", 0.1894, 0.1165, 0.9249], ["O", "8f", 0.0178, 0.1692, 0.9172], ["O", "8f", 0.0448, 0.3475, 0.1386], ["O", "8f", 0.1965, 0.3233, 0.1742], ["O", "8f", 0.2454, 0.4577, 0.4234], ["N", "8f", 0.1538, 0.2048, 0.8262]], "relaxed_in": "r²SCAN+rVV10", "before_relaxation": {"source": "a measured one from the Crystallography Open Database", "space_group": "C2/c", "cell": {"a": 17.601, "b": 7.325, "c": 9.129, "beta": 116.49}, "sites": [["C", "8f", 0.0068, 0.2502, 0.4941], ["C", "8f", 0.0986, 0.2481, 0.5249], ["C", "8f", 0.1539, 0.1309, 0.6722], ["C", "8f", 0.245, 0.1152, 0.6925], ["H", "8f", 0.1026, 0.2044, 0.4389], ["H", "8f", 0.1037, 0.202, 0.819], ["H", "8f", 0.104, 0.3257, 0.152], ["H", "8f", 0.1209, 0.3619, 0.5359], ["H", "8f", 0.1307, 0.0087, 0.6588], ["H", "8f", 0.1796, 0.3144, 0.8542], ["H", "8f", 0.182, 0.1235, 0.9075], ["O", "8f", 0.0172, 0.1704, 0.9161], ["O", "8f", 0.0437, 0.3424, 0.1363], ["O", "8f", 0.1967, 0.3232, 0.1767], ["O", "8f", 0.2451, 0.4613, 0.4207], ["N", "8f", 0.1544, 0.2014, 0.8258]]}}, "values": {"formation_energy_eV_per_atom": -0.695, "energy_above_hull_meV_per_atom": 108, "cohesive_energy_eV_per_atom": 4.66, "band_gap_eV": 5.12, "gap_is_direct": true, "least_direct_gap_eV": 5.12, "density_g_per_cm3": 1.74, "volume_Å3_per_atom": 7.94, "magnetic_order": "none", "covalent_groups_of_non_metals_per_formula_unit": {"C4H7NO4": 1}, "dimensions_of_bonding": 0, "is_polar": false, "nearest_neighbours_Å": {"H–N": 1.03, "H–O": 1.04, "C–H": 1.09, "C–O": 1.23}, "neighbours": {"C1 and C4": "2 O at 1.23 to 1.31 Å (124 to 126° apart) and 1 C at 1.51 to 1.53 Å", "C2": "2 H at 1.09 Å (105° apart) and 2 C at 1.51 and 1.52 Å (C–C–C 112°)", "C3": "1 H at 1.09 Å, 1 N at 1.49 Å and 2 C at 1.52 and 1.53 Å", "H1, H4 and H5": "1 C at 1.09 Å", "H2, H6 and H7": "1 N at 1.03 to 1.04 Å, facing 1 O at 1.76 to 1.93 Å (N–H···O 149 to 173°)", "H3": "1 O at 1.04 Å, facing 1 O at 1.51 Å (O–H···O 179°)", "O1, O3 and O4": "1 C at 1.23 to 1.26 Å", "O2": "1 H at 1.04 Å and 1 C at 1.31 Å", "N": "3 H (1 at 1.03 and 2 at 1.04 Å) and 1 C at 1.49 Å"}, "lowest_mixture_of_other_formulas": [{"formula": "NH4HCO3", "space_group": "Pccn", "share_of_atoms": 0.625, "formation_energy_eV_per_atom": -0.965, "structure_is_from": "the Materials Project"}, {"formula": "H2O", "space_group": "R-3", "share_of_atoms": 0.188, "formation_energy_eV_per_atom": -1.067, "structure_is_from": "the Materials Project"}, {"formula": "C", "share_of_atoms": 0.188}], "energy_above_that_mixture_meV_per_atom": 108}, "measured": ["Measured at 20 K: a = 17.601 Å, b = 7.325 Å, c = 9.129 Å and β = 116.49° (Journal of the American Chemical Society, 1998; COD 4116704). The relaxed volume is 3.5% smaller. In the measured cell, the relaxed fractional coordinates put every atom but H within 0.05 Å of its measured place, and every H within 0.25 Å. A measured place of H is often rough, above all where it was found with X-rays, which hardly see H and put it too near the atom that it is bonded to.", "Measured: volume 8.40 Å³/atom (293 K, diffraction)."], "notes_on_the_results": {"notes": ["DFT reaches this structure both by itself and after a learned potential has taken the relaxation's first steps. No distortion of lower symmetry was looked for, except any that an order of spins or orbitals brings, so the crystal may be unstable against one.", "The strongest bonds, judged by their lengths, form separate C₄H₇O₄N groups, and the shortest contact between those is H–O at 1.51 Å. Between atoms other than H it is O–O at 2.54 Å.", "Another structure of this formula, a measured one (COD 2015972) in space group P2_1, lies 2 meV per atom above the crystal, which counts as a tie, and has nearly the same volume.", "No moments survive from a start with parallel spins.", "The band gap is direct, at Γ."]}, "run_times": {"relaxation_and_ground_state": ["The learned potential PET-MAD, first guess at the structure, which DFT may not use (64 atoms): 23 s on 4 vCPUs (AMD EPYC).", "r²SCAN+rVV10 single point, 2 runs (64 atoms, 24 k-points, spin-polarised): 6 to 14 s each on 16 vCPUs.", "r²SCAN+rVV10 relaxation, 4 runs (64 atoms): from 9 s (16 k-points, 5 steps) to 52 s (100 k-points, 2 steps) on 16 vCPUs, summing to 1.8 min.", "r²SCAN+rVV10 single point with band energies, 2 runs (64 atoms, 24 k-points): 13 s (bands at 11 k-points) and 27 s (bands at 66 k-points) on 16 vCPUs (Intel Xeon).", "Together these used 46 vCPU-minutes."]}}